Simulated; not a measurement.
{"formula": "NdZnSn", "space_group": "P6_3/mmc", "property": "Bader charges", "method": {"name": "r²SCAN, with Bader's analysis of the density", "program": "our DFT code", "known_error": "In our tests on ten compounds of lanthanides with 4f in the core, our DFT code's charge on the lanthanide was 0.03 to 0.08 e higher than VASP's, and no other element's differed by more."}, "notes": ["Sites are numbered by element in the order of the structure's list, and are given only where an element's atoms differ by 0.05 e or more.", "A Bader charge is not an oxidation state: in a salt it's usually smaller, and in an alloy it also counts how the atoms share the space.", "Our own script averages the atoms' charges, and gives any maximum of the density on a bond between two like atoms of a non-metal or metalloid to those atoms.", "Electrons between the atoms, as in an electride, count as an atom's unless the density has a maximum there.", "The values leave out spin–orbit coupling.", "The remaining notes are on the crystal's structure and ground state.", "Nd is calculated as trivalent, with its 4f electrons held in the core, so their moment and levels are left out. Its PAW file is pslibrary's, regenerated with an added f projector that was set by agreement with VASP.", "The ground state's values with spin–orbit coupling are our DFT code's without it, plus the changes that VASP finds in r²SCAN, since our DFT code can't add it with our PAW files that hold 4f electrons in the core."], "structure": {"cell": {"a": 4.525, "c": 16.768}, "sites": [["Nd", "2a", 0, 0, 0], ["Nd", "2b", 0, 0, 0.25], ["Zn", "4f", "1/3", "2/3", 0.1571], ["Sn", "4f", "1/3", "2/3", 0.6164]], "relaxed_in": "r²SCAN", "starting_structure": "a calculated one from the Materials Project"}, "values": {"mean_charges_e": {"Nd": 1.45, "Zn": -0.38, "Sn": -1.07}, "charges_of_unlike_sites_e": {"Nd1": 1.49, "Nd2": 1.41}, "mean_basin_volumes_Å3": {"Nd": 22.0, "Zn": 19.4, "Sn": 33.0}}, "ground_state": {"method": "r²SCAN", "program": "our DFT code", "energy_above_hull_meV_per_atom": 0, "magnetic_order_without_4f_moments": "none"}, "run_times": {"this_property": ["Our DFT code, r²SCAN single point with Bader charges (12 atoms, 363 k-points): 30 s on 4 vCPUs (AMD EPYC)."]}}